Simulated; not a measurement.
{"formula": "CsCdBr3", "space_group": "P6_3/mmc", "property": "point defect", "of": {"defect": "Ag on Cd's site"}, "method": {"name": "HSE06 supercell at one k-point, with the atoms held where r²SCAN+rVV10 left them after a search in PBEsol, and corrected for its size", "program": "VASP 6.6.1, with our DFT code for the band gap and the permittivities, and pydefect 0.10.1 for the correction"}, "notes": ["Charges from +1 to −3 were calculated, in a supercell of 50 atoms whose images lie 10.1 Å apart. There, at one mean-value k-point, away from Γ, VASP relaxed 18 defect structures with PBEsol, and then, with r²SCAN+rVV10, the best at each charge that the defect held. A relaxation stops, often at its first step in the second functional, once it is predicted to gain under 4 meV more in the first or 8 meV in the second, and that gain is counted. One that runs out of steps may have up to 50 meV left. The size correction (after Kumagai and Oba) uses a static permittivity of 6.8 to 10.9 by axis.", "Each charge's spin was chosen at a k-point that splits degenerate levels, and in PBEsol unless another came close there, so a higher one may be the true one. Only the nearest neighbours are listed, so longer bonds may be left out.", "The remaining notes are on the crystal's structure and ground state.", "The gap of a halide in r²SCAN+rVV10 is typically 25 to 35% too narrow, by our tests."], "caution": "Some of these results are doubtful; see the notes after them.", "structure": {"cell": {"a": 7.637, "c": 6.656}, "sites": [["Cs", "2c", "1/3", "2/3", 0.25], ["Cd", "2a", 0, 0, 0], ["Br", "6h", 0.8321, 0.6642, 0.25]], "relaxed_in": "r²SCAN+rVV10", "starting_structure": "a measured one from the Crystallography Open Database"}, "values": {"host_band_gap_eV": 4.12, "stable_charges": [1, 0, -1], "transition_levels": [{"charges": "+1/0", "above_valence_band_eV": 0.37, "below_conduction_band_eV": 3.75}, {"charges": "0/-1", "above_valence_band_eV": 1.19, "below_conduction_band_eV": 2.93}]}, "ground_state": {"method": "r²SCAN+rVV10", "program": "our DFT code", "energy_above_hull_meV_per_atom": 0, "magnetic_order": "none"}, "notes_on_the_results": {"notes": ["VASP then ran HSE06 on six of the defect's structures and on the perfect cell, with the atoms held. Those are the states that were stable in r²SCAN or might become so, with any other spin that lay lowest in PBEsol but that neither of the two could hold, and the hybrid hasn't tested any other charge. The valence-band top is the perfect cell's highest level, moved by r²SCAN's step from its k-point to the true top, and the gap of 4.1 eV is HSE06's by our DFT code.", "As the Fermi level rises through the gap, the defect's charge goes from +1 to 0, then −1. (+1/0) lies 0.37 eV above the valence-band top and 3.75 eV below the conduction-band bottom. (0/−1) lies 1.19 eV above the valence-band top and 2.93 eV below the conduction-band bottom.", "Counting from the valence-band top, the study from r²SCAN+rVV10's energies, in the same gap, has (+1/0) at 0.58 eV; (0/−1) at 1.36 eV.", "At a charge of −1, it has 6 Br at 2.85 to 2.91 Å and 2 Cd at 3.21 Å, where Cd had 6 Br at 2.78 Å and 2 Cd at 3.33 Å. At a charge of 0, with one unpaired electron and 95% of the atoms' spin on one Ag and four Br, it has 6 Br at 2.63 to 3.01 Å and 2 Cd at 3.26 Å, where Cd had 6 Br at 2.78 Å and 2 Cd at 3.33 Å. At a charge of +1, with two unpaired electrons and 93% of the atoms' spin on one Ag and six Br, it has 6 Br at 2.67 Å and 2 Cd at 3.31 Å, where Cd had 6 Br at 2.78 Å and 2 Cd at 3.33 Å.", "At a charge of −3 at least one starting structure didn't settle, or rearranged the whole cell, and is left out. Where Ag has a partly filled d or f shell, its levels are less sure, since its structures and spins come from semilocal functionals, and a hybrid too can misplace such a shell.", "In r²SCAN another spin lay about as low at a charge of +1. The hybrid may not have been run with that spin, so such a charge may be more stable than it seems here.", "HSE06 often makes so wide a gap too narrow, by a few tenths of an eV or, in the widest, by over 2 eV, so levels may lie further from one edge or both than is given, and one just inside the true gap may be missed.", "The remaining notes are on the crystal's structure and ground state.", "The crystal's relaxation began in space group P6_3mc with 10 atoms in the primitive cell, and ended within 0.03 Å of the higher symmetry of space group P6_3/mmc."], "on_the_method": {"known_error": "Only two deep acceptors' levels were checked, which were 0.06 and 0.13 eV deeper than measured."}}, "run_times": {"this_property": ["Our DFT code, r²SCAN single point, 2 runs (10 atoms): 8 s (36 k-points) and 14 s (150 k-points) on 4 vCPUs (AMD EPYC).", "Our DFT code, r²SCAN single point with band energies, 2 runs (10 atoms, 36 k-points): 10 s (bands at 8 k-points) and 17 s (bands at 40 k-points) on 4 vCPUs (AMD EPYC).", "Our DFT code, HSE06 single point with band energies (10 atoms, 3×3×3 k-mesh, bands at 1 k-point): 64 s on 16 vCPUs (Intel Xeon).", "Our DFT code, r²SCAN single point with band energies (10 atoms, 80 k-points, bands at 4 k-points): 14 s on 4 vCPUs (Intel Xeon 6975P-C).", "Our DFT code, r²SCAN DFPT Γ-point phonons, permittivity and Born charges with their ground state (10 atoms, 36 k-points, further k-points of its own for the field's response): 2.8 min on 4 vCPUs (Intel Xeon Platinum 8175M).", "pydefect, finite-size charge corrections, 30 runs: 2 to 4 s each on 4 vCPUs (AMD EPYC), summing to 74 s.", "Its runs, timed or not, include those on the perfect crystal, and the semilocal search for the defect's structures."]}}